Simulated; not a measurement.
{"series": "The ions of Ir(PF3)ₙ, in the gas", "what_changes": "the number of PF3 ligands, n", "about": "These values are gathered from the members' own records, and the series may have further members that aren't given here. A pair of members is compared in the methods that have both. The methods disagree on it if two put it in opposite orders, each by more than any stated margin, and it's otherwise too close to tell if one is within that margin. Signs are counted likewise. A percentage is null where the mean size is within the margin. Agreement between methods doesn't show that they're right.", "quantities": [{"quantity": "the vertical ionisation energy, in eV", "methods_and_checks": ["Single points in PySCF, in a triple-zeta basis with diffuse functions (quadruple zeta for CCSD(T)), on ωB97X-D3(BJ) structures, with a shared spin–orbit shift and, unless the value is vertical, zero-point energy. A member may never have been made. The check that follows covers only the members that are marked as within it. On 24 measured vertical ionisation energies of transition metals' compounds (d⁰ and d¹⁰ halides and oxides, metallocenes and two carbonyls), ωB97M-V is off by a mean of 0.22 eV (2.3%), which passes the limit of 5% that was set beforehand, as do its trends."], "members": [{"member": "Ir(PF3)", "ωB97M-V": 8.48, "PBE0-D3(BJ)": 8.49, "r²SCAN-D4": 8.52, "B2GP-PLYP-D3(BJ)": 8.71, "CCSD(T)": 8.68}, {"member": "Ir(PF3)2", "note": "In the reference determinant of B2GP-PLYP-D3(BJ), Ir(PF3)2⁺ at the neutral's structure is a mixture of spins (⟨S²⟩ is 0.20, against 0.00 for a pure singlet), which makes B2GP-PLYP-D3(BJ) less sure.", "ωB97M-V": 8.17, "PBE0-D3(BJ)": 8.23, "r²SCAN-D4": 8.18, "B2GP-PLYP-D3(BJ)": 8.35}, {"member": "Ir(PF3)3", "ωB97M-V": 8.15, "PBE0-D3(BJ)": 8.19, "r²SCAN-D4": 8.13, "B2GP-PLYP-D3(BJ)": 8.26}, {"member": "Ir(PF3)4", "ωB97M-V": 8.11, "PBE0-D3(BJ)": 8.11, "r²SCAN-D4": 8.04, "B2GP-PLYP-D3(BJ)": 8.18}], "agreement": {"margin": 0.05, "all methods": {"on_each_member's_sign": {"agree": 4, "disagree": 0}, "on_each_pair's_order": {"agree": 4, "disagree": 0, "too_close_to_tell": 2}}, "PBE0-D3(BJ) against ωB97M-V": {"on_each_member's_sign": {"agree": 4, "disagree": 0}, "on_each_pair's_order": {"agree": 4, "disagree": 0, "too_close_to_tell": 2}, "mean_difference": 0.0275, "mean_absolute_difference_as_percent_of_the_mean_size": 0.3, "mean_absolute_difference_in_changes_between_members_as_percent_of_their_mean_size": 18.6}, "r²SCAN-D4 against ωB97M-V": {"on_each_member's_sign": {"agree": 4, "disagree": 0}, "on_each_pair's_order": {"agree": 4, "disagree": 0, "too_close_to_tell": 2}, "mean_difference": -0.01, "mean_absolute_difference_as_percent_of_the_mean_size": 0.4, "mean_absolute_difference_in_changes_between_members_as_percent_of_their_mean_size": 31.9}, "B2GP-PLYP-D3(BJ) against ωB97M-V": {"on_each_member's_sign": {"agree": 4, "disagree": 0}, "on_each_pair's_order": {"agree": 4, "disagree": 0, "too_close_to_tell": 2}, "mean_difference": 0.147, "mean_absolute_difference_as_percent_of_the_mean_size": 1.8, "mean_absolute_difference_in_changes_between_members_as_percent_of_their_mean_size": 48.7}}}, {"quantity": "the adiabatic ionisation energy, in eV", "methods_and_checks": ["Single points in PySCF, in a triple-zeta basis with diffuse functions (quadruple zeta for CCSD(T)), on ωB97X-D3(BJ) structures, with a shared spin–orbit shift and, unless the value is vertical, zero-point energy. A member may never have been made. Each ion has the lowest form that any start reached. Other isomers weren't searched for, and may lie lower. The check that follows covers only the members that are marked as within it. On 23 measured adiabatic ionisation energies of transition metals' compounds (small oxides, carbonyls, Cp compounds and three monofluorides), ωB97M-V is off by a mean of 0.22 eV (2.9%), which passes the limit of 5% that was set beforehand, as do its trends."], "members": [{"member": "Ir(PF3)", "ωB97M-V": 8.2, "PBE0-D3(BJ)": 8.23, "r²SCAN-D4": 8.31, "B2GP-PLYP-D3(BJ)": 8.44, "CCSD(T)": 8.4}, {"member": "Ir(PF3)2", "ωB97M-V": 7.51, "PBE0-D3(BJ)": 7.55, "r²SCAN-D4": 7.54, "B2GP-PLYP-D3(BJ)": 7.56}, {"member": "Ir(PF3)3", "ωB97M-V": 7.42, "PBE0-D3(BJ)": 7.47, "r²SCAN-D4": 7.5, "B2GP-PLYP-D3(BJ)": 7.47}, {"member": "Ir(PF3)4", "ωB97M-V": 6.97, "PBE0-D3(BJ)": 7.03, "r²SCAN-D4": 7.06, "B2GP-PLYP-D3(BJ)": 6.99}], "agreement": {"margin": 0.05, "all methods": {"on_each_member's_sign": {"agree": 4, "disagree": 0}, "on_each_pair's_order": {"agree": 5, "disagree": 0, "too_close_to_tell": 1}}, "PBE0-D3(BJ) against ωB97M-V": {"on_each_member's_sign": {"agree": 4, "disagree": 0}, "on_each_pair's_order": {"agree": 6, "disagree": 0}, "mean_difference": 0.045, "mean_absolute_difference_as_percent_of_the_mean_size": 0.6, "mean_absolute_difference_in_changes_between_members_as_percent_of_their_mean_size": 2.6}, "r²SCAN-D4 against ωB97M-V": {"on_each_member's_sign": {"agree": 4, "disagree": 0}, "on_each_pair's_order": {"agree": 5, "disagree": 0, "too_close_to_tell": 1}, "mean_difference": 0.0775, "mean_absolute_difference_as_percent_of_the_mean_size": 1.0, "mean_absolute_difference_in_changes_between_members_as_percent_of_their_mean_size": 6.6}, "B2GP-PLYP-D3(BJ) against ωB97M-V": {"on_each_member's_sign": {"agree": 4, "disagree": 0}, "on_each_pair's_order": {"agree": 6, "disagree": 0}, "mean_difference": 0.09, "mean_absolute_difference_as_percent_of_the_mean_size": 1.2, "mean_absolute_difference_in_changes_between_members_as_percent_of_their_mean_size": 17.5}}}, {"quantity": "the adiabatic electron affinity, in eV", "methods_and_checks": ["Single points in PySCF, in a triple-zeta basis with diffuse functions (quadruple zeta for CCSD(T)), on ωB97X-D3(BJ) structures, with a shared spin–orbit shift and, unless the value is vertical, zero-point energy. A member may never have been made. Each ion has the lowest form that any start reached. Other isomers weren't searched for, and may lie lower. The check that follows covers only the members that are marked as within it. On 36 measured adiabatic electron affinities of transition metals' compounds (mostly oxides and carbonyls, with only two halides), ωB97M-V is off by a mean of 0.20 eV (9.8%), which passes the limit of 12% that was set beforehand, as do its trends."], "members": [{"member": "Ir(PF3)", "note": "ωB97M-V is 0.48 eV from CCSD(T) for this value, so the main value is unsure. The spin–orbit shift, which is only rough for a transition metal's ions, is 0.32 eV for this value. Its own record has more doubts.", "ωB97M-V": 0.94, "PBE0-D3(BJ)": 1.15, "r²SCAN-D4": 1.23, "B2GP-PLYP-D3(BJ)": 1.44, "CCSD(T)": 1.42}, {"member": "Ir(PF3)2", "ωB97M-V": 2.67, "PBE0-D3(BJ)": 2.7, "r²SCAN-D4": 2.73, "B2GP-PLYP-D3(BJ)": 2.97}, {"member": "Ir(PF3)3", "ωB97M-V": 3.25, "PBE0-D3(BJ)": 3.23, "r²SCAN-D4": 3.23, "B2GP-PLYP-D3(BJ)": 3.42}, {"member": "Ir(PF3)4", "ωB97M-V": 4.0, "PBE0-D3(BJ)": 3.9, "r²SCAN-D4": 3.88, "B2GP-PLYP-D3(BJ)": 4.09}], "agreement": {"margin": 0.05, "all methods": {"on_each_member's_sign": {"agree": 4, "disagree": 0}, "on_each_pair's_order": {"agree": 6, "disagree": 0}}, "PBE0-D3(BJ) against ωB97M-V": {"on_each_member's_sign": {"agree": 4, "disagree": 0}, "on_each_pair's_order": {"agree": 6, "disagree": 0}, "mean_difference": 0.03, "mean_absolute_difference_as_percent_of_the_mean_size": 3.3, "mean_absolute_difference_in_changes_between_members_as_percent_of_their_mean_size": 10.0}, "r²SCAN-D4 against ωB97M-V": {"on_each_member's_sign": {"agree": 4, "disagree": 0}, "on_each_pair's_order": {"agree": 6, "disagree": 0}, "mean_difference": 0.0525, "mean_absolute_difference_as_percent_of_the_mean_size": 4.5, "mean_absolute_difference_in_changes_between_members_as_percent_of_their_mean_size": 13.4}, "B2GP-PLYP-D3(BJ) against ωB97M-V": {"on_each_member's_sign": {"agree": 4, "disagree": 0}, "on_each_pair's_order": {"agree": 6, "disagree": 0}, "mean_difference": 0.265, "mean_absolute_difference_as_percent_of_the_mean_size": 9.8, "mean_absolute_difference_in_changes_between_members_as_percent_of_their_mean_size": 13.9}}}, {"quantity": "the peak of the total cross section for ionisation by electrons, in Å²", "methods_and_checks": ["The binary-encounter-Bethe (BEB) model, on PySCF's Hartree–Fock orbitals with its threshold moved to DFT's ionisation energy, or on G₀W₀'s levels from ωB97X-D3(BJ). Both have core potentials beyond Ne. On 1 measured peak cross section of a transition metal's compound, BEB on Hartree–Fock's levels is off by 0.30 Å² (2.0%), but that is too few to judge."], "members": [{"member": "Ir(PF3)", "BEB on Hartree–Fock's levels": 11.4, "BEB on G₀W₀'s levels": 13.6}, {"member": "Ir(PF3)2", "BEB on Hartree–Fock's levels": 15.8, "BEB on G₀W₀'s levels": 19.1}, {"member": "Ir(PF3)3", "BEB on Hartree–Fock's levels": 19.8, "BEB on G₀W₀'s levels": 24.2}, {"member": "Ir(PF3)4", "BEB on Hartree–Fock's levels": 23.8, "BEB on G₀W₀'s levels": 29.3}], "agreement": {"BEB on G₀W₀'s levels against BEB on Hartree–Fock's levels": {"on_each_member's_sign": {"agree": 4, "disagree": 0}, "on_each_pair's_order": {"agree": 6, "disagree": 0}, "mean_difference": 3.85, "mean_absolute_difference_as_percent_of_the_mean_size": 21.8, "mean_absolute_difference_in_changes_between_members_as_percent_of_their_mean_size": 26.7}}}, {"quantity": "the mean static electronic polarisability, in Å³", "methods_and_checks": ["ωB97M-V without its VV10 term, in PySCF, with all electrons in x2c-TZVPPall and diffuse functions. The polarisability is the electronic part alone, from the dipole in small static fields. The check that follows covers only the members that are marked as within it. On 16 measured polarisabilities (of hydrides, halides, three metallocenes and OsO4), ωB97M-V is off by a mean of 0.31 Å³ (3.6%), which passes the limit of 6% that was set beforehand, as do its trends."], "members": [{"member": "Ir(PF3)", "ωB97M-V": 9.91}, {"member": "Ir(PF3)2", "ωB97M-V": 13.2}, {"member": "Ir(PF3)3", "ωB97M-V": 16.7}, {"member": "Ir(PF3)4", "ωB97M-V": 20.0}]}]}